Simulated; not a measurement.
{"formula": "Cs2CeScSe4", "space_group": "P-3m1", "property": "a calculation that gave no result", "of": {"calculation": "an absorption spectrum", "settings": {"gap": "HSE06", "wavelength": 589, "thickness": 500}}, "method": {"name": "an absorption spectrum, for the crystal as relaxed in r²SCAN+rVV10", "program": "dft"}, "notes": ["The remaining notes are on the crystal's structure and ground state.", "r²SCAN leaves the 4f electron of trivalent Ce at the Fermi level, which can make an insulator a metal. A partly filled 4f shell has several states in r²SCAN, and a calculation can end in one that is up to 0.1 eV per atom above the lowest.", "Beside the open 4f shell of trivalent Ce, Eu or Yb, the gap in r²SCAN+rVV10 usually opens at the 4f levels, and was 4 to 8 times too narrow in our tests on five oxides.", "r²SCAN+rVV10 can choose the wrong magnetic order, or give one to a crystal that really has none."], "caution": "The crystal's structure or ground state is in some doubt; see the notes after the results.", "structure": {"cell": {"a": 4.206, "c": 16.564}, "sites": [["Cs", "2d", "1/3", "2/3", 0.2586], ["Ce", "1a", 0, 0, 0], ["Sc", "1b", 0, 0, 0.5], ["Se", "2d", "1/3", "2/3", 0.5842], ["Se", "2d", "1/3", "2/3", 0.8981]], "relaxed_in": "r²SCAN+rVV10", "starting_structure": "a calculated one from the Open Quantum Materials Database"}, "ground_state": {"method": "r²SCAN+rVV10", "program": "dft", "energy_above_hull_meV_per_atom": 31, "magnetic_order": "ferromagnetic", "kind_of_order_is_decided_in_this_method": false}, "notes_on_the_results": {"notes": ["The electrons settled in another state when the spectrum was calculated.", "The remaining notes are on the crystal's structure and ground state.", "The magnetic order is undecided, since the lowest states are too close to rank with confidence.", "The magnetic order is in doubt, since the runs that ranked the orders may have filled the orbitals differently."]}, "run_times": {"this_calculation": ["r²SCAN+rVV10 single point with independent-particle optics (8 atoms, 225 k-points, 62 empty bands, k·p interpolation between the k-points, spin-polarised): 2.2 min on 16 vCPUs (AMD EPYC)."]}}